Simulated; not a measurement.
{"formula": "GaTe", "space_group": "P6_3/mmc", "property": "point defect", "of": {"defect": "interstitial H"}, "method": {"name": "HSE06 supercell at one k-point, with the atoms held where r²SCAN+rVV10 left them after a search in PBEsol, and corrected for its size", "program": "VASP 6.6.1, with our DFT code for the band gap and the permittivities, and pydefect 0.10.1 for the correction", "known_error": "Hydrogen's levels were 0.09 eV from measured ones on average in eight semiconductors."}, "notes": ["Charges from +1 to −1 were calculated, in a supercell of 56 atoms whose images lie 10.8 Å apart. There, at one mean-value k-point, away from Γ, VASP relaxed 13 defect structures with PBEsol, and then, with r²SCAN+rVV10, the best at each charge that the defect held. A relaxation stops, often at its first step in the second functional, once it is predicted to gain under 4 meV more in the first or 8 meV in the second, and that gain is counted. One that runs out of steps may have up to 50 meV left. The size correction (after Kumagai and Oba) uses a static permittivity of 7.1 to 11.5 by axis.", "Only the nearest neighbours are listed, so longer bonds may be left out.", "The remaining notes are on the crystal's structure and ground state.", "Without spin–orbit coupling, a narrow gap in r²SCAN+rVV10 of a compound of Sb, Te, Hg or Tl can be too wide as well as too narrow."], "values": {"host_band_gap_eV": 0.89, "stable_charges": [1, -1], "transition_levels": [{"charges": "+1/-1", "above_valence_band_eV": 0.37, "below_conduction_band_eV": 0.52}]}, "structure": {"cell": {"a": 4.068, "c": 16.986}, "sites": [["Ga", "4f", "1/3", "2/3", 0.1786], ["Te", "4f", "1/3", "2/3", 0.6044]], "relaxed_in": "r²SCAN+rVV10", "starting_structure": "a calculated one from the Materials Project"}, "ground_state": {"method": "r²SCAN+rVV10", "program": "our DFT code", "energy_above_hull_meV_per_atom": 0, "magnetic_order": "none"}, "notes_on_the_results": {"notes": ["VASP then ran HSE06 on three of the defect's structures and on the perfect cell, with the atoms held. Those are the states that were stable in r²SCAN or might become so, and the hybrid hasn't tested any other charge. The valence-band top is the perfect cell's highest level, moved by r²SCAN's step from its k-point to the true top, and the gap of 0.9 eV is HSE06's by our DFT code. These values leave out spin–orbit coupling, which narrows the ground state's gap by 0.09 eV.", "As the Fermi level rises through the gap, the defect's charge goes from +1 to −1. (+1/−1) lies 0.37 eV above the valence-band top and 0.52 eV below the conduction-band bottom. It takes more than one electron at once (negative U), and there the charge 0 lies 0.33 eV higher by a hydrogen-like estimate.", "Counting from the valence-band top, the study from r²SCAN+rVV10's energies, in the same gap, has (+1/−1) at 0.26 eV.", "At a charge of +1, it has 2 Ga at 1.67 Å. At a charge of −1, it has 1 Ga at 1.62 Å, and one Ga atom has moved 0.9 Å towards it."]}, "run_times": {"this_property": ["Our DFT code, r²SCAN single point, 2 runs (8 atoms): 8 s (72 k-points) and 10 s (243 k-points) on 4 vCPUs (AMD EPYC).", "Our DFT code, r²SCAN single point with band energies, 4 runs (8 atoms): from 7 s (98 k-points, bands at 4 k-points) to 18 s (128 k-points, bands at 79 k-points) on 4 vCPUs (AMD EPYC), summing to 44 s.", "Our DFT code, HSE06 single point with band energies (8 atoms, 98 k-points, bands at 1 k-point): 41 s on 16 vCPUs (AMD EPYC).", "Our DFT code, r²SCAN DFPT Γ-point phonons, permittivity and Born charges with their ground state (8 atoms, 128 k-points, 432-point k-mesh for the density and further k-points of its own for the field's response): 47 s on 16 vCPUs (AMD EPYC).", "pydefect, finite-size charge corrections, 15 runs: 2 to 3 s each on 4 vCPUs (Intel Xeon), summing to 36 s.", "Its runs, timed or not, include those on the perfect crystal, and the semilocal search for the defect's structures."]}}